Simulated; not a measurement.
{"formula": "Ni13Al2", "space_group": "P-1", "property": "electric field gradients and quadrupole couplings", "method": {"name": "r²SCAN", "program": "our DFT code", "known_error": "In our tests on 74 crystals, none a known magnet or with a U, 83 quadrupole couplings lay typically 10% from the measured ones, but small ones can be far off, and in four salts with nearly degenerate d orbitals Fe's Mössbauer splittings were mostly 1.6 to 3 times too large."}, "notes": ["The gradients are for atoms at rest. Vzz is the tensor's principal value of largest size. A coupling is the size of eQVzz/h, for the isotope's tabulated quadrupole moment Q (Stone, IAEA, INDC(NDS)-0833, 2021). A site's number counts its element's sites in the structure's order.", "The gradients are those of the magnetic state, whose order, uneven filling of the orbitals or slight distortion can give a site a gradient or an asymmetry that the structure's symmetry forbids. Where it makes a site's atoms differ, the largest is given. An NQR line leaves out the hyperfine field of that order, which would split it.", "The remaining notes are on the crystal's structure and ground state.", "r²SCAN can give a metal moments that are too large, or that the real one lacks, and can choose the wrong order."], "caution": "Some of these results are doubtful; see the notes after them.", "structure": {"cell": {"a": 5.507, "b": 5.559, "c": 6.084, "alpha": 68.36, "beta": 69.15, "gamma": 84.23}, "sites": [["Ni", "1a", 0, 0, 0], ["Ni", "2i", 0.0697, 0.7404, 0.3987], ["Ni", "2i", 0.1971, 0.2026, 0.199], ["Ni", "2i", 0.2685, 0.9372, 0.6027], ["Ni", "2i", 0.3328, 0.6676, 0.0024], ["Ni", "2i", 0.3975, 0.4003, 0.3931], ["Ni", "2i", 0.4695, 0.13, 0.798], ["Al", "2i", 0.1426, 0.4654, 0.7859]], "relaxed_in": "r²SCAN", "starting_structure": "a calculated one from the Alexandria database"}, "values": {"sites": {"Ni1": {"Vzz_1e21_V_per_m2": 0.51, "asymmetry": 0.36, "isotope": "61Ni", "quadrupole_coupling_size_MHz": 1.99, "highest_NQR_line_MHz": 1.02}, "Ni2": {"Vzz_1e21_V_per_m2": -1.06, "asymmetry": 0.8, "isotope": "61Ni", "quadrupole_coupling_size_MHz": 4.16, "highest_NQR_line_MHz": 2.29}, "Ni3": {"Vzz_1e21_V_per_m2": -0.54, "asymmetry": 0.84, "isotope": "61Ni", "quadrupole_coupling_size_MHz": 2.11, "highest_NQR_line_MHz": 1.17}, "Ni4": {"Vzz_1e21_V_per_m2": 0.72, "asymmetry": 0.47, "isotope": "61Ni", "quadrupole_coupling_size_MHz": 2.83, "highest_NQR_line_MHz": 1.47}, "Ni5": {"Vzz_1e21_V_per_m2": 0.51, "asymmetry": 0.74, "isotope": "61Ni", "quadrupole_coupling_size_MHz": 1.99, "highest_NQR_line_MHz": 1.08}, "Ni6": {"Vzz_1e21_V_per_m2": 0.56, "asymmetry": 0.72, "isotope": "61Ni", "quadrupole_coupling_size_MHz": 2.19, "highest_NQR_line_MHz": 1.19}, "Ni7": {"Vzz_1e21_V_per_m2": 0.41, "asymmetry": 0.79, "isotope": "61Ni", "quadrupole_coupling_size_MHz": 1.62, "highest_NQR_line_MHz": 0.891}, "Al": {"Vzz_1e21_V_per_m2": 0.4, "asymmetry": 0.95, "Vzz_axis": "along its bonds to Al and Ni", "isotope": "27Al", "quadrupole_coupling_size_MHz": 1.42, "highest_NQR_line_MHz": 0.378}}}, "ground_state": {"method": "r²SCAN", "program": "our DFT code", "energy_above_hull_meV_per_atom": 47, "magnetic_order": "ferromagnetic"}, "notes_on_the_results": {"notes": ["By Löwdin's projections, Al's p orbital along the axis of Vzz holds 0.86 electrons, and the two across it 0.93 each on average. These counts move charge from anions to cations, so they compare only between sites with like neighbours, and to about 0.03 electron. In our tests an imbalance of under 0.2 electron followed the gradient poorly.", "The gradient at Ni1, Ni2, Ni3, Ni4, Ni5, Ni6 and Ni7 is less sure than the known error says. In our repeats of gradients over 0.3 × 10²¹ V/m² that passed our other checks, our DFT code's and VASP's sizes differed by over a quarter at 17 of 48 sites of Ni and 12 of 44 of Ir, against 4% of all others.", "At Ni1, Ni2, Ni3, Ni4, Ni5, Ni6 and Ni7, a coarser mesh of k-points may change the gradient by up to a quarter, or by 0.04 × 10²¹ V/m² where it is small.", "Where the asymmetry is near 1, Vzz's sign and axis say little."]}, "run_times": {"this_property": ["Our DFT code, r²SCAN single point with electric field gradients, 2 runs (15 atoms, spin-polarised): 2.3 min (567 k-points) and 5.2 min (1,296 k-points) on 16 vCPUs (AMD EPYC).", "Our DFT code, r²SCAN single point (15 atoms, 567 k-points, spin-polarised): 4.0 min on 16 vCPUs (Intel Xeon).", "Together these used 3.1 vCPU-hours."]}}